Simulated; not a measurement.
{"formula": "Mg2Ga2S5", "space_group": "P-3m1", "property": "phonon spectrum", "method": {"name": "harmonic phonons by finite displacements in r²SCAN+rVV10", "program": "The DFT code for the forces and phonopy 4.13 for the interpolation, with our own scripts for the force constants and sums", "known_error": "In our tests of r²SCAN on insulators without moments, the highest optical frequency at Γ, without any longitudinal shift, was typically 1.3% from the measured one (91 crystals) and the entropy at 298 K 1.2% (62), with nine in ten within about 6 and 4%, but one soft polar mode was 30% too low."}, "notes": ["The force constants are from frozen waves at 4 distinct wavevectors, on a superlattice that is at least 7 Å across.", "The LO–TO splitting is from Born charges and ε∞ found by perturbation theory with r²SCAN.", "The sums over the modes are given whether or not the crystal survives to each temperature, and leave out anharmonicity and thermal expansion.", "An instability between the calculated wavevectors could be missed, as could a weak one to a uniform strain.", "The Debye temperature is that of a Debye spectrum with the same mean frequency, and can lie far from the usual one, which rests on the sound waves.", "The dispersion's lines are in the reciprocal axes of the conventional cell, and run from Γ up to the wave that doubles the primitive cell. A point with * is interpolated, which is least sure for the lowest branches, and can make a real mode imaginary. At ζ = 0 the longitudinal modes have their shift for that direction. On a superlattice under 10 Å across, a low mode with * can be off by half or more, as one was in our test of HfVGe.", "The remaining notes are on the crystal's structure and ground state.", "The gap in r²SCAN+rVV10 is typically 20 to 30% too narrow, by our tests."], "caution": "Some of these results are doubtful; see the notes after them.", "structure": {"cell": {"a": 3.691, "c": 15.213}, "sites": [["Mg", "2d", "1/3", "2/3", 0.0993], ["Ga", "2d", "1/3", "2/3", 0.6693], ["S", "1a", 0, 0, 0], ["S", "2d", "1/3", "2/3", 0.3957], ["S", "2d", "1/3", "2/3", 0.8126]], "relaxed_in": "r²SCAN+rVV10", "starting_structure": "a calculated one from the Materials Project"}, "values": {"has_imaginary_modes": false, "highest_frequency_cm-1": 473, "optical_frequencies_at_gamma_cm-1": [42, 42, 61, 61, 92, 104, 104, 172, 172, 196, 276, 276, 276, 276, 278, 278, 280, 280, 293, 293, 350, 356, 441, 473], "frequencies_at_zone_boundary_cm-1": {"A": [19, 19, 34, 35, 35, 62, 62, 82, 104, 104, 172, 172, 199, 276, 276, 277, 277, 278, 278, 280, 280, 289, 309, 350, 379, 472, 473], "L": [99, 101, 106, 113, 118, 128, 142, 155, 177, 182, 198, 226, 261, 279, 280, 283, 290, 292, 293, 294, 296, 307, 322, 342, 356, 416, 416], "M": [100, 100, 102, 113, 121, 128, 143, 153, 179, 180, 198, 226, 260, 277, 283, 283, 288, 292, 293, 294, 296, 307, 323, 340, 357, 416, 417]}, "dispersion_cm-1": {"(ζ, 0, 0)": {"ζ = 0": [0, 0, 0, 42, 42, 61, 62, 92, 104, 104, 172, 174, 196, 276, 276, 276, 278, 278, 279, 280, 293, 293, 350, 356, 380, 441, 473], "ζ = 1/4*": [71, 71, 77, 83, 99, 111, 115, 132, 156, 183, 185, 207, 235, 271, 275, 278, 281, 282, 284, 292, 302, 305, 329, 341, 372, 428, 434], "ζ = 1/2": [100, 100, 102, 113, 121, 128, 143, 153, 179, 180, 198, 226, 260, 277, 283, 283, 288, 292, 293, 294, 296, 307, 323, 340, 357, 416, 417]}, "(ζ, ζ, 0)": {"ζ = 0": [0, 0, 0, 42, 42, 61, 62, 92, 104, 104, 172, 174, 196, 276, 276, 276, 278, 278, 279, 280, 293, 293, 350, 356, 380, 441, 473], "ζ = 1/3*": [102, 102, 119, 119, 154, 154, 157, 170, 172, 194, 229, 246, 246, 267, 267, 280, 280, 291, 291, 305, 313, 314, 322, 322, 330, 413, 413], "ζ = 1/2": [100, 100, 102, 113, 121, 128, 143, 153, 179, 180, 198, 226, 260, 277, 283, 283, 288, 292, 293, 294, 296, 307, 323, 340, 357, 416, 417]}, "(0, 0, ζ)": {"ζ = 0": [0, 0, 0, 42, 42, 61, 61, 92, 104, 104, 172, 172, 196, 276, 276, 276, 276, 278, 278, 280, 280, 293, 306, 350, 379, 472, 473], "ζ = 1/4*": [12, 12, 22, 39, 39, 62, 62, 87, 104, 104, 172, 172, 197, 276, 276, 277, 277, 278, 278, 280, 280, 291, 308, 350, 379, 472, 473], "ζ = 1/2": [19, 19, 34, 35, 35, 62, 62, 82, 104, 104, 172, 172, 199, 276, 276, 277, 277, 278, 278, 280, 280, 289, 309, 350, 379, 472, 473]}}, "density_of_states": {"bin_width_cm-1": 25, "percent_of_modes": [0, 1, 3, 7, 11, 6, 6, 6, 3, 4, 6, 23, 7, 7, 3, 0, 5, 2, 0]}, "mean_frequency_cm-1": 235, "mean_frequency_by_element_cm-1": {"Mg": 243, "Ga": 181, "S": 253}, "debye_temperature_of_the_mean_frequency_K": 450, "widest_gap_cm-1": 33, "branch_groups": [{"branches": 25, "range_cm-1": [0, 380], "kinetic_energy_percent": {"S": 54, "Mg": 24, "Ga": 22}}, {"branches": 2, "range_cm-1": [413, 473], "kinetic_energy_percent": {"S": 76, "Ga": 23}}], "zero_point_energy_meV_per_atom": 43.6, "vibrational_free_energy_meV_per_atom": {"50 K": 43, "100 K": 41, "200 K": 28, "298 K": 5, "600 K": -105, "1000 K": -310}, "vibrational_entropy_J_per_K_mol_atoms": {"50 K": 1.9, "100 K": 7.1, "200 K": 18.0, "298 K": 26.3, "600 K": 42.6, "1000 K": 55.1}, "isochoric_heat_capacity_J_per_K_mol_atoms": {"50 K": 4.3, "100 K": 11.4, "200 K": 19.4, "298 K": 22.1, "600 K": 24.2, "1000 K": 24.7}, "isochoric_specific_heat_at_298_K_J_per_g_K": 0.571, "mean_on_site_force_constant_N_per_m": {"Mg": 95, "Ga": 182, "S": 138}, "rms_displacement_along_one_axis_at_298_K_Å": {"Mg": 0.104, "Ga": 0.095, "S": 0.095}, "rms_displacement_along_one_axis_at_0_K_Å": {"Mg": 0.059, "Ga": 0.043, "S": 0.051}, "rms_displacement_by_axis_at_298_K_Å": {"Mg": {"c": 0.107, "perpendicular to c": 0.103}, "Ga": {"c": 0.099, "perpendicular to c": 0.093}, "S": {"c": 0.096, "perpendicular to c": 0.095}}}, "ground_state": {"method": "r²SCAN+rVV10", "program": "dft", "energy_above_hull_meV_per_atom": 8, "magnetic_order": "none"}, "notes_on_the_results": {"notes": ["The optical frequencies at Γ are without the shift of the longitudinal modes, which takes none above the highest.", "The zone's boundary is listed only where a wave doubles the cell. The softest mode there has 48% of its kinetic energy on S, 35% on Ga and 17% on Mg, and moves the atoms mostly perpendicular to c.", "The displacements are rough, since they rest on long waves that slide layers, chains or molecules past one another."]}, "run_times": {"this_property": ["r²SCAN+rVV10 single point (9 atoms, 200 k-points): 10 s on 4 vCPUs (AMD EPYC).", "r²SCAN+rVV10 single point, 36 runs: from 6 s (9 atoms, 200 k-points) to 18 s (18 atoms, 100 k-points) on 16 vCPUs (AMD EPYC), summing to 7.9 min.", "r²SCAN DFPT permittivity and Born charges with their ground state (9 atoms, 144 k-points, further k-points of its own for the field's response): 52 s on 4 vCPUs (Intel Xeon 6975P-C).", "phonopy, phonon spectrum and thermal properties from given force constants (9 atoms): 3 s on 4 vCPUs (AMD EPYC).", "phonopy, phonon density of states from given force constants (9 atoms): 2 s on 4 vCPUs (AMD EPYC).", "phonopy, phonon dispersion from given force constants (9 atoms): 2 s on 4 vCPUs (AMD EPYC).", "Together these used 2.2 vCPU-hours."]}}